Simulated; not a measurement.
{"series": "A free film of monoclinic (P2₁/c) HfO2 with (111) faces, 5 layers of cations thick, at its crystal's own lattice, with n × (O replaced by NH) on each face of the cell", "what_changes": "the number n", "about": "These values are gathered from the members' own records, and the series may have further members that aren't given here. A pair of members is compared in the methods that have both. The methods disagree on it if two put it in opposite orders, each by more than any stated margin, and it's otherwise too close to tell if one is within that margin. Signs are counted likewise. A percentage is null where the mean size is within the margin. Agreement between methods doesn't show that they're right.", "quantities": [{"quantity": "the mean surface energy of its two faces, against free NH3 and H2O at 0 K, in J/m²", "methods_and_checks": ["Single points, in VASP unless another code is named, on r²SCAN+rVV10 structures that the learned potential PET-MAD searched, at 0 K with static nuclei. One-shot HSE06 is HSE06's energy and levels on r²SCAN+rVV10's orbitals, without self-consistency. It hasn't been checked against measurements. A search with twice the effort, from another seed, found a lower form, by over 0.02 J/m², in 3 of 34 films with an ending or moved ions that keep their phase. The largest gain was 0.09 J/m², or 8% of their mean surface energy. The records give the forms so found, but a film with no such start may have missed as much."], "members": [{"member": "n = 2", "r²SCAN+rVV10": 2.353, "r²SCAN": 2.133, "PBEsol": 1.958, "LDA": 2.2, "one-shot HSE06": 1.941}, {"member": "n = 4", "r²SCAN+rVV10": 3.136, "r²SCAN": 2.938, "PBEsol": 2.692, "LDA": 2.935, "one-shot HSE06": 2.684}], "agreement": {"margin": 0.02, "all methods": {"on_each_member's_sign": {"agree": 2, "disagree": 0}, "on_each_pair's_order": {"agree": 1, "disagree": 0}}, "r²SCAN against r²SCAN+rVV10": {"on_each_member's_sign": {"agree": 2, "disagree": 0}, "on_each_pair's_order": {"agree": 1, "disagree": 0}, "mean_difference": -0.209, "mean_absolute_difference_as_percent_of_the_mean_size": 7.6, "mean_absolute_difference_in_changes_between_members_as_percent_of_their_mean_size": 2.8}, "PBEsol against r²SCAN+rVV10": {"on_each_member's_sign": {"agree": 2, "disagree": 0}, "on_each_pair's_order": {"agree": 1, "disagree": 0}, "mean_difference": -0.42, "mean_absolute_difference_as_percent_of_the_mean_size": 15.3, "mean_absolute_difference_in_changes_between_members_as_percent_of_their_mean_size": 6.3}, "LDA against r²SCAN+rVV10": {"on_each_member's_sign": {"agree": 2, "disagree": 0}, "on_each_pair's_order": {"agree": 1, "disagree": 0}, "mean_difference": -0.177, "mean_absolute_difference_as_percent_of_the_mean_size": 6.4, "mean_absolute_difference_in_changes_between_members_as_percent_of_their_mean_size": 6.1}, "one-shot HSE06 against r²SCAN+rVV10": {"on_each_member's_sign": {"agree": 2, "disagree": 0}, "on_each_pair's_order": {"agree": 1, "disagree": 0}, "mean_difference": -0.432, "mean_absolute_difference_as_percent_of_the_mean_size": 15.7, "mean_absolute_difference_in_changes_between_members_as_percent_of_their_mean_size": 5.1}}}, {"quantity": "the film's energy over the compound's usual crystal, against free NH3 and H2O at 0 K, in meV per cation", "methods_and_checks": ["Single points, in VASP unless another code is named, on r²SCAN+rVV10 structures that the learned potential PET-MAD searched, at 0 K with static nuclei. One-shot HSE06 is HSE06's energy and levels on r²SCAN+rVV10's orbitals, without self-consistency. It hasn't been checked against measurements. A search with twice the effort, from another seed, found a lower form, by over 0.02 J/m², in 3 of 34 films with an ending or moved ions that keep their phase. The largest gain was 0.09 J/m², or 8% of their mean surface energy. The records give the forms so found, but a film with no such start may have missed as much."], "members": [{"member": "n = 2", "r²SCAN+rVV10": 713.7, "r²SCAN": 647.0, "PBEsol": 593.8, "LDA": 667.3, "one-shot HSE06": 588.6}, {"member": "n = 4", "r²SCAN+rVV10": 951.2, "r²SCAN": 891.2, "PBEsol": 816.3, "LDA": 890.3, "one-shot HSE06": 814.0}], "agreement": {"margin": 3.0, "all methods": {"on_each_member's_sign": {"agree": 2, "disagree": 0}, "on_each_pair's_order": {"agree": 1, "disagree": 0}}, "r²SCAN against r²SCAN+rVV10": {"on_each_member's_sign": {"agree": 2, "disagree": 0}, "on_each_pair's_order": {"agree": 1, "disagree": 0}, "mean_difference": -63.4, "mean_absolute_difference_as_percent_of_the_mean_size": 7.6, "mean_absolute_difference_in_changes_between_members_as_percent_of_their_mean_size": 2.8}, "PBEsol against r²SCAN+rVV10": {"on_each_member's_sign": {"agree": 2, "disagree": 0}, "on_each_pair's_order": {"agree": 1, "disagree": 0}, "mean_difference": -127.0, "mean_absolute_difference_as_percent_of_the_mean_size": 15.3, "mean_absolute_difference_in_changes_between_members_as_percent_of_their_mean_size": 6.3}, "LDA against r²SCAN+rVV10": {"on_each_member's_sign": {"agree": 2, "disagree": 0}, "on_each_pair's_order": {"agree": 1, "disagree": 0}, "mean_difference": -53.7, "mean_absolute_difference_as_percent_of_the_mean_size": 6.4, "mean_absolute_difference_in_changes_between_members_as_percent_of_their_mean_size": 6.1}, "one-shot HSE06 against r²SCAN+rVV10": {"on_each_member's_sign": {"agree": 2, "disagree": 0}, "on_each_pair's_order": {"agree": 1, "disagree": 0}, "mean_difference": -131.0, "mean_absolute_difference_as_percent_of_the_mean_size": 15.8, "mean_absolute_difference_in_changes_between_members_as_percent_of_their_mean_size": 5.1}}}, {"quantity": "the film's gap, in eV", "methods_and_checks": ["Single points, in VASP unless another code is named, on r²SCAN+rVV10 structures that the learned potential PET-MAD searched, at 0 K with static nuclei. One-shot HSE06 is HSE06's energy and levels on r²SCAN+rVV10's orbitals, without self-consistency. The crystals' ionisation energies in HSE06, one-shot or self-consistent, against 9 from photoemission on oxides and GaN: 7% off on average (our mark is 10%), and 3 are too large in size; the changes between them are 71% off (mark 50%), and 24 of 27 go the right way. This missed our marks. A search with twice the effort, from another seed, found a lower form, by over 0.02 J/m², in 3 of 34 films with an ending or moved ions that keep their phase. The largest gain was 0.09 J/m², or 8% of their mean surface energy. The records give the forms so found, but a film with no such start may have missed as much. With hydrogen on the faces, the levels depend on which of several nearly tied arrangements is lowest. In 33 of our first 94 watered films with several forms, those within 0.1 eV of each other differed by over 0.5 eV in the vacuum's step, and by up to 1.9 eV, or 30% of an ionisation energy. One-shot gaps are wider than self-consistent ones by 10% in TiO2, 32% in CeO2, and within 5% of them in our other compounds that had both."], "members": [{"member": "n = 2", "r²SCAN+rVV10": 4.44, "one-shot HSE06": 5.47}, {"member": "n = 4", "r²SCAN+rVV10": 3.99, "one-shot HSE06": 4.82}], "agreement": {"margin": 0.05, "one-shot HSE06 against r²SCAN+rVV10": {"on_each_member's_sign": {"agree": 2, "disagree": 0}, "on_each_pair's_order": {"agree": 1, "disagree": 0}, "mean_difference": 0.93, "mean_absolute_difference_as_percent_of_the_mean_size": 22.1, "mean_absolute_difference_in_changes_between_members_as_percent_of_their_mean_size": 44.4}}}, {"quantity": "the crystal's ionisation energy through the film's faces, as their mean, in eV", "methods_and_checks": ["Single points, in VASP unless another code is named, on r²SCAN+rVV10 structures that the learned potential PET-MAD searched, at 0 K with static nuclei. One-shot HSE06 is HSE06's energy and levels on r²SCAN+rVV10's orbitals, without self-consistency. The crystals' ionisation energies in HSE06, one-shot or self-consistent, against 9 from photoemission on oxides and GaN: 7% off on average (our mark is 10%), and 3 are too large in size; the changes between them are 71% off (mark 50%), and 24 of 27 go the right way. This missed our marks. A search with twice the effort, from another seed, found a lower form, by over 0.02 J/m², in 3 of 34 films with an ending or moved ions that keep their phase. The largest gain was 0.09 J/m², or 8% of their mean surface energy. The records give the forms so found, but a film with no such start may have missed as much. With hydrogen on the faces, the levels depend on which of several nearly tied arrangements is lowest. In 33 of our first 94 watered films with several forms, those within 0.1 eV of each other differed by over 0.5 eV in the vacuum's step, and by up to 1.9 eV, or 30% of an ionisation energy. One-shot gaps are wider than self-consistent ones by 10% in TiO2, 32% in CeO2, and within 5% of them in our other compounds that had both."], "members": [{"member": "n = 2", "r²SCAN+rVV10": 6.34, "one-shot HSE06": 7.07}, {"member": "n = 4", "r²SCAN+rVV10": 5.65, "one-shot HSE06": 6.39}], "agreement": {"margin": 0.05, "one-shot HSE06 against r²SCAN+rVV10": {"on_each_member's_sign": {"agree": 2, "disagree": 0}, "on_each_pair's_order": {"agree": 1, "disagree": 0}, "mean_difference": 0.735, "mean_absolute_difference_as_percent_of_the_mean_size": 12.3, "mean_absolute_difference_in_changes_between_members_as_percent_of_their_mean_size": 1.4}}}, {"quantity": "the energy of the change from the bare film, against free NH3 and H2O at 0 K, in eV for each (O replaced by NH)", "methods_and_checks": ["Single points, in VASP unless another code is named, on r²SCAN+rVV10 structures that the learned potential PET-MAD searched, at 0 K with static nuclei. One-shot HSE06 is HSE06's energy and levels on r²SCAN+rVV10's orbitals, without self-consistency. It hasn't been checked against measurements. A search with twice the effort, from another seed, found a lower form, by over 0.02 J/m², in 3 of 34 films with an ending or moved ions that keep their phase. The largest gain was 0.09 J/m², or 8% of their mean surface energy. The records give the forms so found, but a film with no such start may have missed as much."], "members": [{"member": "n = 2", "r²SCAN+rVV10": 0.946, "r²SCAN": 0.98, "PBEsol": 0.844, "LDA": 0.843, "one-shot HSE06": 0.895}, {"member": "n = 4", "r²SCAN+rVV10": 1.066, "r²SCAN": 1.1, "PBEsol": 0.978, "LDA": 0.979, "one-shot HSE06": 1.011}], "agreement": {"margin": 0.03, "all methods": {"on_each_member's_sign": {"agree": 2, "disagree": 0}, "on_each_pair's_order": {"agree": 1, "disagree": 0}}, "r²SCAN against r²SCAN+rVV10": {"on_each_member's_sign": {"agree": 2, "disagree": 0}, "on_each_pair's_order": {"agree": 1, "disagree": 0}, "mean_difference": 0.034, "mean_absolute_difference_as_percent_of_the_mean_size": 3.4, "mean_absolute_difference_in_changes_between_members_as_percent_of_their_mean_size": 0.0}, "PBEsol against r²SCAN+rVV10": {"on_each_member's_sign": {"agree": 2, "disagree": 0}, "on_each_pair's_order": {"agree": 1, "disagree": 0}, "mean_difference": -0.095, "mean_absolute_difference_as_percent_of_the_mean_size": 9.4, "mean_absolute_difference_in_changes_between_members_as_percent_of_their_mean_size": 11.7}, "LDA against r²SCAN+rVV10": {"on_each_member's_sign": {"agree": 2, "disagree": 0}, "on_each_pair's_order": {"agree": 1, "disagree": 0}, "mean_difference": -0.095, "mean_absolute_difference_as_percent_of_the_mean_size": 9.4, "mean_absolute_difference_in_changes_between_members_as_percent_of_their_mean_size": 13.3}, "one-shot HSE06 against r²SCAN+rVV10": {"on_each_member's_sign": {"agree": 2, "disagree": 0}, "on_each_pair's_order": {"agree": 1, "disagree": 0}, "mean_difference": -0.053, "mean_absolute_difference_as_percent_of_the_mean_size": 5.3, "mean_absolute_difference_in_changes_between_members_as_percent_of_their_mean_size": 3.3}}}, {"quantity": "the mean surface stress, in N/m", "methods_and_checks": ["Single points, in VASP unless another code is named, on r²SCAN+rVV10 structures that the learned potential PET-MAD searched, at 0 K with static nuclei. One-shot HSE06 is HSE06's energy and levels on r²SCAN+rVV10's orbitals, without self-consistency. It hasn't been checked against measurements. A search with twice the effort, from another seed, found a lower form, by over 0.02 J/m², in 3 of 34 films with an ending or moved ions that keep their phase. The largest gain was 0.09 J/m², or 8% of their mean surface energy. The records give the forms so found, but a film with no such start may have missed as much."], "members": [{"member": "n = 2", "r²SCAN+rVV10": 3.05}, {"member": "n = 4", "r²SCAN+rVV10": 2.21}]}]}